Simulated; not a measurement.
{"subject": "Diffusion of one In adatom on Co(0001)", "series": ["Adatoms on Co(0001), in which the adatom changes", "In adatoms on metals' close-packed faces, in which the substrate's metal changes"], "substrate": "The cell has Co₆₄ and one adatom, in 10.06 × 10.06 Å at 60°, and is 22.0 Å high. It was cut from the hcp crystal (a = 2.516 Å in RPBE, and r²SCAN+rVV10's c/a of 1.626), with close-packed rows along x, and its lowest 32 atoms are held. In RPBE the slab's moments of over 0.3 μB are all parallel. The clean slab was relaxed in each semilocal method, also from one random shake, which found nothing lower by over 0.02 eV. No other reconstruction was tried, whatever the real face does.", "method": {"RPBE": "Plane-wave PAW in the DFT code, with a cutoff of 420 eV (the middle of a smooth one), 3 × 3 k-points centred on Γ, Gaussian smearing of 0.15 eV extrapolated to zero, and a dipole correction. Spin is collinear, with a free moment. Each site and saddle is converged to 0.03 eV/Å on DFT's own forces, and each saddle's DFT curvature along its path is negative or nearly zero, unless a doubt says otherwise. Forces had an SCF tolerance of 1e-6 eV an atom, which is looser than the default. Each energy had the default, and the program's search for lower electronic states. In a magnetic slab that search keeps the order of the slab's moments.", "r²SCAN+rVV10": "Converged in the same way at its own lattice constant (-2.1%), with a cutoff of 510 eV. RPBE's points didn't give its barriers, so it had a search of its own, from those paths.", "search": "The learned potential PET-OMat-S v1.0.0, corrected to this case's 11 RPBE points, proposed the structures. From 6 unlike places it found 2 sites and traced 1 path between sites, and 6 exchanges with one surface atom, of which DFT followed the lowest if it came within about 0.6 eV of the hops. Every energy here is DFT's, but which sites a saddle joins, and the stability of each point in other directions, rest on that corrected potential. An exchange that DFT didn't follow can still end far below the adatom's lowest site.", "left_out": "The energies have no zero-point or thermal part, and no spin–orbit coupling. The cell is neutral, and the surface has no defects but those named."}, "known_errors": ["Against 87 measured barriers on flat faces, mostly of metals, r²SCAN+rVV10's median error is 26% (0.08 eV), more often too high than too low, which misses our mark of 20%. Between cases that share an adatom or a substrate and differ by over 0.1 eV, it has the right order in 169 of 186 pairs, with a mean error of 47% of the mean difference. The measurements have errors too, and those of different laboratories sometimes differ severalfold. On the 67 that all three have, the median errors are 25% in r²SCAN+rVV10, 26% in PBEsol and 19% in RPBE.", "Against 26 measured adsorption energies of metal atoms, nearly all on metals, r²SCAN+rVV10's median error is 26% (0.53 eV; always guessing the measured median gives 15%), and it binds too strongly in 21. That misses our mark of 10%.", "A harder search from other starts, begun on another potential, was made for 24 random cases of this sort. It changed none of 31 barriers by over 0.03 eV, and 2 more had a value in only one of the searches. Rearranged structures are only met by chance, and it met one over 0.1 eV below the usual search's lowest in 1 of those cases. In one its lowest site was 1.6 eV (20%) higher.", "In 15 random cases on flat metals, two more layers with a finer k-mesh and more vacuum changed barriers by a mean of 0.01 eV (2% of their mean size) and at most 0.03 eV, and adsorption energies by a mean of 0.04 eV (1% or less of their mean size) and at most 0.14 eV. In 1 case the larger cell gave no barrier. In one more the two cells' lowest sites were unlike structures, 2.8 eV apart.", "In 11 random cases on flat metals, a wider cell changed barriers by a mean of 0.01 eV (3% of their mean size) and at most 0.07 eV, and adsorption energies by a mean of 0.04 eV (1% of their mean size) and at most 0.11 eV. In one more the two cells' lowest sites were unlike structures, 1.1 eV apart."], "meanings": "An adsorption energy is from the clean slab and the free atom, and is negative where the atom binds. A barrier for hopping is the highest saddle on the lowest route that was found from the adatom's lowest site to a copy of it, less that site's energy. A structure counts as rearranged, and not as a site, if an atom of the slab has left its place, or if the adatom lies over 2 Å below where it would touch the slab from above (by covalent radii).", "energies_eV": {"barrier for hopping, in the easiest direction": {"RPBE": 0.026, "r²SCAN+rVV10": 0.061}, "adsorption energy": {"RPBE": -2.412, "r²SCAN+rVV10": -3.2}}, "rates_per_second": {"about": "At 25, 100, 250 and 400 °C, for crossing one copy of that saddle from the site that its barrier counts from, by transition-state theory with no tunnelling or recrossing. Every method takes RPBE's prefactors, which treat the adatom alone, on a held slab, as a quantum harmonic oscillator. The prefactors haven't been checked against measurements, and an error of 0.1 eV in a barrier changes a rate 49-fold at 25 °C and 5.6-fold at 400 °C.", "hopping, in the easiest direction": {"prefactor": "6.6e11, 6.6e11, 6.6e11, 6.6e11 (from vibrations of 0.8, 0.8 and 2.6 THz at the site, and 1.0 and 2.6 THz across the saddle)", "RPBE": "2.4e11, 3.0e11, 3.7e11, 4.2e11", "r²SCAN+rVV10": "6.2e10, 9.9e10, 1.7e11, 2.3e11"}}, "routes_in_RPBE": {"barrier for hopping, in the easiest direction": "Routes of this height span the whole plane. On the corrected potential one of them has 2 moves, of 1.3 and 1.5 Å, and advances by (-1.3, 2.2) Å."}, "sites_and_saddles_in_RPBE": {"lowest site": {"place": "an fcc hollow (above no atom of the second layer)", "nearest_neighbours_A": "1 Co at 2.77, 1 Co at 2.78, 1 Co at 2.79", "height_over_the_clean_slab's_outermost_atom_A": 2.38, "most_displaced_atom_of_the_slab": "Co, by 0.01 Å", "adatom's_Bader_charge_e": 0.36, "adatom's_Hirshfeld_moment_muB_along_the_top_layer's": -0.12, "change_in_the_work_function_eV": -0.45, "atoms_around_the_adatom_A": "In 0.00 0.00 0.00; Co 1.24 0.73 -2.37; Co -0.03 -1.46 -2.37; Co -1.29 0.73 -2.37; Co 2.48 -1.45 -2.37; Co -0.03 2.89 -2.37; Co -2.53 -1.45 -2.37"}, "saddle of the hop": {"energy_over_the_lowest_site_eV": 0.026, "place": "0.2 Å from a bridge", "nearest_neighbours_A": "2 Co at 2.73, 1 Co at 3.09", "height_over_the_clean_slab's_outermost_atom_A": 2.4, "most_displaced_atom_of_the_slab": "Co, by 0.03 Å", "adatom's_Bader_charge_e": 0.36, "adatom's_Hirshfeld_moment_muB_along_the_top_layer's": -0.13, "change_in_the_work_function_eV": -0.45, "adatom's_rough_share_of_the_motion_along_the_path": 1.0, "atoms_around_the_adatom_A": "In 0.00 0.00 0.00; Co 1.28 -0.21 -2.40; Co -1.28 -0.21 -2.40; Co 0.00 1.96 -2.38; Co 0.00 -2.37 -2.38; Co 2.51 1.97 -2.39; Co -2.51 1.97 -2.39"}}, "in_the_other_searches": {"r²SCAN+rVV10": {"lowest site": {"place": "an fcc hollow (above no atom of the second layer)", "nearest_neighbours_A": "3 Co at 2.68", "size_of_the_adatom's_moment_muB": 0.18}, "saddle of the easiest hop": {"place": "an hcp hollow (above an atom of the second layer)", "nearest_neighbours_A": "1 Co at 2.68, 1 Co at 2.70, 1 Co at 2.78", "size_of_the_adatom's_moment_muB": 0.22}}}, "clean_surface": {"work_function_eV": {"RPBE": 4.75, "r²SCAN+rVV10": 5.11}, "top_layer's_d_band_centre_from_the_Fermi_level_eV": {"RPBE": {"Co": -1.36}}, "largest_Hirshfeld_moment_of_an_atom_muB": {"RPBE": 1.77, "r²SCAN+rVV10": 1.87}}, "free_atom": {"moment_muB": {"RPBE": 1.0, "r²SCAN+rVV10": 1.0}}, "run_times": ["r²SCAN+rVV10 relaxation of a bulk metal in the DFT code (2 atoms): 14 s on 8 vCPUs (AMD EPYC).", "r²SCAN+rVV10 relaxation of a clean slab (64 atoms): 1,000 s on 16 vCPUs (AMD EPYC).", "RPBE relaxation of a bulk metal in the DFT code (2 atoms): 13 s on 8 vCPUs (AMD EPYC).", "RPBE relaxation of a clean slab, 2 runs (64 atoms): 28 to 134 s each on 16 vCPUs (AMD EPYC).", "search for sites and paths on the learned potential PET-OMat-S v1.0.0 (65 atoms): 104 s on 8 vCPUs (Intel Xeon).", "RPBE single points that steer the search in the DFT code, 2 runs (65 atoms): 85 to 540 s each on 16 vCPUs (AMD EPYC, Intel Xeon).", "search for sites and paths on the learned potential PET-OMat-S v1.0.0, corrected to the DFT points so far, 4 runs (65 atoms): 123 to 416 s each on 8 vCPUs (AMD EPYC).", "RPBE points that settle a minimum, and its search for lower states, in the DFT code, 2 runs (65 atoms): 293 to 554 s each on 16 vCPUs (Intel Xeon).", "RPBE points that settle a saddle, and its search for lower states, in the DFT code (65 atoms): 411 s on 16 vCPUs (Intel Xeon).", "RPBE single point of a clean slab, with the search for lower states, in the DFT code (64 atoms): 142 s on 16 vCPUs (AMD EPYC).", "RPBE states of a free atom in the DFT code (1 atoms): 86 s on 8 vCPUs (AMD EPYC).", "RPBE single points for the adatom's vibrations in the DFT code, 2 runs (65 atoms): 344 to 567 s each on 16 vCPUs (Intel Xeon, Intel Xeon 6975P-C).", "r²SCAN+rVV10 single point of a clean slab, with the search for lower states, in the DFT code (64 atoms): 250 s on 16 vCPUs (AMD EPYC).", "r²SCAN+rVV10 states of a free atom in the DFT code (1 atoms): 201 s on 8 vCPUs (AMD EPYC).", "r²SCAN+rVV10 points that settle a minimum, and its search for lower states, in the DFT code, 2 runs (65 atoms): 700 to 749 s each on 16 vCPUs (AMD EPYC 9755, Intel Xeon 6975P-C).", "r²SCAN+rVV10 points that settle a saddle, and its search for lower states, in the DFT code (65 atoms): 856 s on 16 vCPUs (AMD EPYC).", "r²SCAN+rVV10 single points that steer the search in the DFT code (65 atoms): 151 s on 16 vCPUs (AMD EPYC)."]}